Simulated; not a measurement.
{"formula": "LaYCu4", "space_group": "Immm", "property": "relaxed structure and formation energy", "method": {"name": "r²SCAN", "program": "dft", "known_error": "On alloys and other crystals with few anions or none in our tests, it missed measured formation enthalpies by 0.05 eV per atom and volumes by 1.5% on average. Its competing phases and elements may have used any of our builds. Put on one zero, their energies agreed within 0.13 meV per atom in nine of ten, but about one magnetic run in fifty ended in another state."}, "notes": ["A learned potential took the relaxation's first steps, and DFT finished it. No distortion of lower symmetry was looked for, except any that an order of spins or orbitals brings, so the crystal may be unstable against one.", "The hull is built from a list of measured and predicted phases of these elements, in the same method. Most of those were relaxed by a learned potential and then loosely by DFT, which in a few left the potential's cell as it was.", "In our tests the cohesive energies of 22 transition metals missed by 0.4 eV per atom on average, and a compound carries its elements' errors in proportion.", "The states at the Fermi level are averaged over about 0.1 eV.", "The formation energy is relative to double hcp La, hcp Y (ferromagnetic in r²SCAN, unlike the real metal; the moments lower that metal by about 40 meV per Y atom) and fcc Cu."], "caution": "Some of these results are doubtful; see the notes after them.", "values": {"formation_energy_eV_per_atom": -0.209, "energy_above_hull_meV_per_atom": 11, "cohesive_energy_eV_per_atom": 4.15, "band_gap_eV": 0.0, "states_at_fermi_level_per_eV_per_atom": 0.53, "unenhanced_sommerfeld_coefficient_mJ_per_K2_per_mol_of_atoms": 1.26, "density_g_per_cm3": 6.88, "volume_Å3_per_atom": 19.39, "magnetic_order": "none", "dimensions_of_bonding": 3, "is_polar": false, "nearest_neighbours_Å": {"Cu–Cu": 2.45, "Y–Cu": 3.04, "La–Cu": 3.05}, "neighbours": {"La": "12 Cu (4 at 3.05 and 8 at 3.12 Å) and 2 Y at 3.73 Å", "Y": "12 Cu (8 at 3.04 and 4 at 3.12 Å) and 2 La at 3.73 Å", "Cu": "3 Cu at 2.45 Å, 3 Y (2 at 3.04 and 1 at 3.12 Å) and 3 La (1 at 3.05 and 2 at 3.12 Å)"}, "lowest_mixture_of_other_formulas": [{"formula": "LaCu2", "space_group": "P6/mmm", "share_of_atoms": 0.5, "formation_energy_eV_per_atom": -0.195, "structure_is_from": "the Materials Project"}, {"formula": "YCu2", "space_group": "Imma", "share_of_atoms": 0.5, "formation_energy_eV_per_atom": -0.244, "structure_is_from": "the Materials Project"}], "energy_above_that_mixture_meV_per_atom": 11}, "structure": {"cell": {"a": 4.233, "b": 7.358, "c": 7.469}, "sites": [["La", "2a", 0, 0, 0], ["Y", "2c", 0.5, 0.5, 0], ["Cu", "8l", 0, 0.3338, 0.2415]], "relaxed_in": "r²SCAN", "before_relaxation": {"source": "a guess, made by putting other elements into another crystal's structure, and relaxing or resizing it with learned potentials", "space_group": "Imm2", "cell": {"a": 4.342, "b": 7.001, "c": 7.406}, "sites": [["La", "2a", 0, 0, 0], ["Y", "2b", 0, 0.5, 0.0831], ["Cu", "4d", 0, 0.1903, 0.3836], ["Cu", "4d", 0, 0.306, 0.7132]]}}, "notes_on_the_results": {"notes": ["The crystal's relaxation moved far from the starting structure.", "The crystal's relaxation began in space group Imm2 with 6 atoms in the primitive cell, and ended within 0.03 Å of the higher symmetry of space group Immm.", "No other structure of this formula was found to lie lower.", "No lower state came from starting with parallel spins."]}, "run_times": {"relaxation_and_ground_state": ["The learned potential PET-MAD, first guess at the structure, which DFT may not use (6 atoms): 18 s on 4 vCPUs (AMD EPYC).", "r²SCAN single point, 4 runs (6 atoms): from 12 s (320 k-points, light settings) to 20 s (320 k-points, spin-polarised, light settings) on 4 vCPUs (AMD EPYC), summing to 66 s.", "r²SCAN relaxation, 2 runs (6 atoms): 23 s (320 k-points, 5 steps) and 58 s (360 k-points, 9 steps) on 4 vCPUs (AMD EPYC).", "r²SCAN relaxation (6 atoms, 768 k-points, 5 steps): 20 s on 16 vCPUs (AMD EPYC).", "r²SCAN single point with band energies (6 atoms, 384 k-points, bands at 317 k-points): 22 s on 16 vCPUs (AMD EPYC).", "Together these used 22 vCPU-minutes."]}}